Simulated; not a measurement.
{"formula": "Ra3PuSe7", "space_group": "Imm2", "property": "altermagnetism and spin splitting", "method": {"name": "r²SCAN+rVV10", "program": "dft", "known_error": "Its classing of a given order agreed with a second analysis for all 137 antiferromagnets in our tests, so it is as sure as the calculated order and structure."}, "notes": ["These values belong to the calculated collinear order, which may well not be the real one, and another order would have others.", "The values leave out spin–orbit coupling.", "The remaining notes are on the crystal's structure and ground state.", "Nearly all the compounds of Ra from which the hull is built are copies of like elements' compounds, so a missing competing phase is likelier than usual.", "A partly filled 5f shell has several states in r²SCAN, and a calculation can end in one that is up to 0.1 eV per atom above the lowest, with another gap and another ranking of the magnetic orders.", "The moments on plutonium are the spins alone, without the orbital moment, which opposes the spin and is usually as large or larger. The real moments on plutonium, and their order, may be quite different, or they may vanish. With five 5f electrons plutonium's real moment is about 1 μB at most, and with six it is zero, so a larger spin here doesn't mean a larger real moment.", "r²SCAN puts the filled 5f levels of plutonium too high and the empty ones too low, so the real gap may be much wider than r²SCAN's.", "r²SCAN+rVV10 can choose the wrong magnetic order, or give one to a crystal that really has none."], "caution": "The crystal's structure or ground state is in some doubt; see the notes after the results.", "values": {"is_altermagnet": false, "largest_spin_moment_within_a_sphere_μB": 4.28}, "structure": {"cell": {"a": 5.853, "b": 12.646, "c": 9.622}, "sites": [["Ra", "2a", 0, 0, 0], ["Ra", "4d", 0, 0.2582, 0.2929], ["Pu", "2b", 0, 0.5, 0.9131], ["Se", "2a", 0, 0, 0.3626], ["Se", "4c", 0.2969, 0, 0.6928], ["Se", "4d", 0, 0.2718, 0.948], ["Se", "4d", 0, 0.4058, 0.6264]], "relaxed_in": "r²SCAN+rVV10", "starting_structure": "a guess, made by putting other elements into another crystal's structure, with its cell estimated from like compounds, by learned potentials and a fit to DFT's volumes"}, "ground_state": {"method": "r²SCAN+rVV10", "program": "dft", "energy_above_hull_meV_per_atom": 23, "magnetic_order": "antiferromagnetic"}, "notes_on_the_results": {"notes": ["In the calculated order, spins are opposed in all of the Pu–Pu pairs at 5.85 Å and in half at 8.47 Å. The real crystal's pattern can be another.", "It isn't an altermagnet, since a translation takes one spin's atoms to the other's, which makes the two spins' bands the same at every k-point. None of the orders that were searched is one.", "The remaining notes are on the crystal's structure and ground state.", "In its magnetic order, a distortion strains the crystal by up to 0.6% and shifts atoms by up to 0.07 Å, which is averaged out in the structure that is given.", "The ground state's band edges weren't searched for again with spin–orbit coupling, so its gap with that may be too wide."]}}